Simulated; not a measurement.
{"formula": "Mg4Co7Sb6", "space_group": "Im-3m", "property": "relaxed structure and formation energy", "method": {"name": "r²SCAN", "program": "dft", "known_error": "On magnetic metals in our tests, it missed measured formation enthalpies by 0.08 eV per atom and volumes by 2% on average. Its competing phases and elements may have used any of our builds. Put on one zero, their energies agreed within 0.13 meV per atom in nine of ten, but about one magnetic run in fifty ended in another state."}, "notes": ["A learned potential took the relaxation's first steps, and DFT finished it. No distortion of lower symmetry was looked for, except any that an order of spins or orbitals brings, so the crystal may be unstable against one.", "The values with spin–orbit coupling rest on a further run, with no atom moved and the spins started along c. All the others leave it out.", "The hull is built from a list of measured and predicted phases of these elements, in the same method. Most of those were relaxed by a learned potential and then loosely by DFT, which in a few left the potential's cell as it was.", "In our tests the cohesive energies of 22 transition metals missed by 0.4 eV per atom on average, and a compound carries its elements' errors in proportion.", "The states at the Fermi level are averaged over about 0.1 eV.", "A label such as Co1 counts that element's sites, in the structure's order.", "Our list of phases has no other structure of this formula, so none was compared.", "r²SCAN puts the magnetic metals Cr, Fe and Co too low in energy beside many of their compounds, so one that has been made can seem unstable, most of all where that element is among its competing phases. In our tests, the formation energies of CoSb, Co₂P, Zr₂Co, HfCo₂, FeGe, FeSi and Cr₃Si lay about 0.1 to 0.2 eV per atom above measured ones, but those of Pt's alloys with Cr or Fe (CrPt₃, FePt, FePt₃ and Fe₃Pt) lay about as far below.", "r²SCAN can give a metal moments that are too large, or that the real one lacks, and can choose the wrong order."], "caution": "Some of these results are doubtful; see the notes after them.", "values": {"formation_energy_eV_per_atom": -0.05, "energy_above_hull_meV_per_atom": 190, "cohesive_energy_eV_per_atom": 3.3, "band_gap_eV": 0.0, "states_at_fermi_level_per_eV_per_atom": 0.24, "unenhanced_sommerfeld_coefficient_mJ_per_K2_per_mol_of_atoms": 0.57, "density_g_per_cm3": 7.37, "volume_Å3_per_atom": 16.44, "magnetic_order": "ferrimagnetic", "kind_of_order_is_decided_in_this_method": true, "net_moment_μB_per_formula_unit": 0.58, "formation_energy_with_spin_orbit_eV_per_atom": -0.048, "band_gap_with_spin_orbit_eV": 0.0, "states_at_fermi_level_with_spin_orbit_per_eV_per_atom": 0.25, "dimensions_of_bonding": 3, "is_polar": false, "nearest_neighbours_Å": {"Co–Sb": 2.57, "Mg–Co": 2.91}, "neighbours": {"Mg": "6 Co at 2.91 Å and 6 Sb at 2.96 Å [distorted cuboctahedron]", "Co1": "6 Sb at 2.57 Å [octahedron]", "Co2": "4 Sb at 2.58 Å, 4 Co at 2.91 Å and 4 Mg at 2.91 Å", "Sb": "5 Co (1 at 2.57 and 4 at 2.58 Å), 4 Mg at 2.96 Å and 1 Sb at 3.09 Å"}, "lowest_mixture_of_other_formulas": [{"formula": "Mg3Sb2", "space_group": "Ia-3", "share_of_atoms": 0.392, "formation_energy_eV_per_atom": -0.517, "structure_is_from": "the Materials Project"}, {"formula": "Co", "share_of_atoms": 0.346}, {"formula": "CoSb3", "space_group": "Im-3", "share_of_atoms": 0.261, "formation_energy_eV_per_atom": -0.142, "structure_is_from": "the Materials Project"}], "energy_above_that_mixture_meV_per_atom": 190}, "structure": {"cell": {"a": 8.238}, "sites": [["Mg", "8c", 0.25, 0.25, 0.25], ["Co", "2a", 0, 0, 0], ["Co", "12d", 0.25, 0, 0.5], ["Sb", "12e", 0.3122, 0, 0]], "relaxed_in": "r²SCAN", "before_relaxation": {"source": "a guess, made by putting other elements into a known structure and scaling its cell", "space_group": "Im-3m", "cell": {"a": 8.038}, "sites": [["Mg", "8c", 0.25, 0.25, 0.25], ["Co", "2a", 0, 0, 0], ["Co", "12d", 0.25, 0, 0.5], ["Sb", "12e", 0.3139, 0, 0]]}}, "notes_on_the_results": {"notes": ["The formation energy is relative to hcp Mg, ferromagnetic fcc Co (lower in r²SCAN than its usual form) and rhombohedral Sb.", "The Mg₃Sb₂ in the mixture lies 21 meV per atom below its usual form, which is in space group P-3m1 (COD 1539534).", "A non-collinear magnetic order, of which none was calculated, is likely to be lower.", "In its magnetic order, a distortion strains the crystal by up to 0.2% and shifts atoms by up to 0.01 Å, which is averaged out in the structure that is given.", "It has no gap, as the valence and conduction bands overlap, by at least 0.61 eV.", "With spin–orbit coupling it has no gap, as the valence and conduction bands, of both spins together, overlap by at least 0.48 eV. Without it there is none, as they overlap by at least 0.49 eV. The two overlaps come from different k-points, so a change in them needn't all be the coupling's."]}, "run_times": {"relaxation_and_ground_state": ["The learned potential PET-OMat, first guess at the structure, which DFT may not use (17 atoms): 9 s on 4 vCPUs (AMD EPYC).", "r²SCAN single point, 12 runs (17 atoms): from 4 s (5×5×5 k-mesh, light settings) to 71 s (5×5×5 k-mesh, spin-polarised, light settings) on 4 vCPUs (AMD EPYC), summing to 4.6 min.", "r²SCAN single point, 9 runs (spin-polarised): from 20 s (34 atoms, 54 k-points, light settings) to 2.8 min (17 atoms, 5×5×5 k-mesh, light settings) on 16 vCPUs, summing to 7.4 min.", "r²SCAN relaxation, 5 runs: from 14 s (17 atoms, 6×6×6 k-mesh, spin-polarised, 5 steps) to 37 s (34 atoms, 5×5×5 k-mesh, spin-polarised, 4 steps) on 16 vCPUs, summing to 2.0 min.", "r²SCAN single point with band energies, 3 runs (17 atoms, 8×8×8 k-mesh, spin-polarised): from 46 s (bands at 15 k-points) to 64 s (bands at 95 k-points) on 16 vCPUs, summing to 2.8 min.", "r²SCAN single point with density of states (17 atoms, 4×4×4 k-mesh, 8×8×8 k-mesh for the density of states, spin-polarised): 24 s on 16 vCPUs (Intel Xeon).", "r²SCAN+SOC single point with density of states (17 atoms, 4×4×4 k-mesh, 8×8×8 k-mesh for the density of states): 65 s on 16 vCPUs (Intel Xeon).", "r²SCAN+SOC single point with band energies (17 atoms, 4×4×4 k-mesh, bands at 17 k-points): 57 s on 16 vCPUs (Intel Xeon).", "Together these used 4.2 vCPU-hours."]}}